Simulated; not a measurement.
{"formula": "Y6NbO12", "space_group": "R-3", "property": "orbital make-up of the electronic states", "method": {"name": "r²SCAN, with Löwdin's projections of the states", "program": "our DFT code", "known_error": "In our tests on 61 crystals, our DFT code and VASP agreed within 0.05 eV on a centre and 1 point on a share nine times in ten, but another choice of orbitals often changes a share by 10 to 60% of itself, and typically moves a centre by 0.1 eV, or by 0.3 for an early metal's d and 0.7 for a metal's p."}, "notes": ["Our DFT code projects the states on free atoms' orbitals, made orthogonal by Löwdin's method, and our own script averages over energy, so counts and shares are approximate.", "A shell's centre is the mean energy of the middle 80% of its filled states, over all its element's atoms, and its marks are the means around their 10% and 90% points. Its count includes its share of the bonds, so a formally empty shell has one too.", "What a shell has below the lowest energy that is counted, as in the 2s bands of N, O and F, is left out, so its count can be short.", "Energies are from the valence-band top, and states are counted down to −12 eV. A shell may have gaps between its marks, so its centre is a mean and needn't be a level. Weight in a distant band can pull a mark far out, and the centre too.", "The shares of the highest filled and the lowest empty state are means over any states that are degenerate with them. Those within 0.3 eV can differ, since a flatter band nearby can outweigh that state.", "The rest of the states lies in shells that aren't named, such as most elements' outer s, or in no orbital, as between the atoms. Most metals' empty p shells aren't projected on, so their neighbours' counts and shares take in part of that weight.", "The d shell of Y is wide enough to take in part of the neighbours' states, so its weight in the filled states can be too high.", "The remaining notes are on the crystal's structure and ground state.", "Where the moments lie on non-metals, the gap in r²SCAN can be far narrower than a hybrid functional's.", "r²SCAN can choose the wrong magnetic order, or give one to a crystal that really has none."], "caution": "The crystal's structure or ground state is in some doubt; see the notes after the results.", "structure": {"cell": {"a": 9.787, "c": 9.3}, "sites": [["Y", "18f", 0.0515, 0.2609, 0.6499], ["Nb", "3a", 0, 0, 0], ["O", "18f", 0.0402, 0.2255, 0.3996], ["O", "18f", 0.0405, 0.1925, 0.8894]], "relaxed_in": "r²SCAN", "starting_structure": "a calculated one from the Alexandria database"}, "values": {"filled_shells": {"Y 4d": {"electrons_per_atom": 1.2, "centre_eV": -2.23, "lower_mark_eV": -3.6, "upper_mark_eV": -0.9}, "Nb 4d": {"electrons_per_atom": 2.5, "centre_eV": -3.48, "lower_mark_eV": -3.9, "upper_mark_eV": -2.1}, "O 2p": {"electrons_per_atom": 4.9, "centre_eV": -1.69, "lower_mark_eV": -3.4, "upper_mark_eV": -0.4}}, "shares_within_0.3_eV_of_the_valence_band_top_percent": {"O 2p": 94, "Y 4d": 3, "the rest": 3}, "shares_within_0.3_eV_of_the_conduction_band_bottom_percent": {"O 2p": 92, "Y 4d": 5, "the rest": 3}, "shares_of_the_highest_filled_state_percent": {"O 2p": 95, "Y 4d": 2, "the rest": 2}, "shares_of_the_lowest_empty_state_percent": {"O 2p": 90, "Y 4d": 6, "the rest": 4}}, "ground_state": {"method": "r²SCAN", "program": "our DFT code", "energy_above_hull_meV_per_atom": 25, "magnetic_order": "antiferromagnetic"}, "notes_on_the_results": {"notes": ["The remaining notes are on the crystal's structure and ground state.", "In its magnetic order, a distortion strains the crystal by up to 2.1% and shifts atoms by up to 0.09 Å, which is averaged out in the structure that is given."]}, "run_times": {"this_property": ["Our DFT code, r²SCAN single point with density of states (38 atoms, 75 k-points, 405-point k-mesh for the density of states, spin-polarised): 2.3 min on 16 vCPUs (AMD EPYC)."]}}